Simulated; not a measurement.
{"property": "hyperfine couplings of a paramagnetic defect, as ESR and ENDOR would see them", "host": "Hf₀.₅Zr₀.₅O₂ in hafnia's polar orthorhombic form, with Hf and Zr in alternate (001) planes", "formula": "HfZrO4", "defect": "Ga on a site of Hf next to Ta on a site of Hf", "symbol": "Ga_Hf–Ta_Hf", "charge": 1, "spin_S": "1/2", "method": "Every coupling is calculated by DFT, and not measured, in the plane-wave PAW program VASP 6.6.1 (a patched build), with the tensors as in Szász, Hornos, Marsman and Gali (Phys. Rev. B 88, 075202). Each is under its method's name: the screened hybrid HSE06; DD-PBE0, an unscreened hybrid with a share of 1/ε∞ = 0.205 of exact exchange (with ε∞ from r²SCAN in our DFT code); the meta-GGA r²SCAN; or the GGA PBEsol. With less exact exchange a trapped carrier tends to spread further. The cell has 144 sites, on r²SCAN's lattice from our DFT code, with the Γ point alone, a cutoff of 405 eV and the PAW files Ga_d_GW, Hf_sv, O, Ta_sv_GW and Zr_sv_GW. The starting structure and the spin came from an earlier search over sites, shapes and spins, in r²SCAN and HSE06 in our DFT code. HSE06 relaxed it at that spin, aiming at forces under 0.05 eV/Å. Each method was then made self-consistent at that one structure and spin, from HSE06's orbitals. The contact term includes VASP's perturbative term for the core's polarisation at O, which VASP finds with a GGA's potential in every method. It leaves out the frozen core's polarisation at Ga, Hf, Ta and Zr. No quadrupole coupling is given for Ta and Hf, as the field gradient there depends too much on the PAW file or on spin–orbit coupling. The calculation is scalar-relativistic, with no spin–orbit coupling, and so has no g shift and no orbital term. It has no vibrations either. Nuclear spins, moments and abundances are from EasySpin's table, after Stone (IAEA INDC(NDS)-0658 and 0650).", "lab_check": "For nuclei other than transition-metal guests' own, the method passed its check against 73 measured couplings of 45 centres: HSE06's median error in a coupling's size was 7%, with 65 within 30%. DD-PBE0's was 7%, r²SCAN's 10% and PBEsol's 19%. HSE06's median error in 16 measured quadrupole couplings' sizes was 8%, and 58 of 71 centres had the point group of their source's model. Signs weren't checked, and many of the measured values were read from abstracts or from others' tables. Another 8 measured centres have no finished calculation.", "known_error": "In tests in HSE06 on a few centres, the largest coupling of the atom with the most spin changed by up to 7% in a cell twice as large (5 centres, in SiC, AlN, Si₃N₄ and HfO₂), by up to 3% with a higher cutoff and finer grids (9 centres), and by under 1% when relaxed further (10). In the first two of those tests, weaker couplings changed by up to 11% and 6%. All of those were at the Γ point. For five more centres in smaller cells of InGaZnO₄, In₂O₃ and ZnO, three of them at a mean-value point, the higher cutoff and finer grids changed none by over 4%. In narrower gaps the spin reaches further, and the errors are larger: for Se⁺ in Si, in PBEsol, 512 sites on a mesh changed the nearest Si's coupling by about 20%, and a weaker one by over a factor of two. Each PAW file was tested on a few small radicals or free ions, against all-electron X2C in PySCF in the same functional, with the coupling's operator by our own code. Each isotope below has VASP's error in a for the worst test with s-like spin, and for the worst with pure p or d spin, whose a comes from polarisation alone, where there was such a test. Those errors are percentages of the all-electron HSE06 value, and a positive one lies on the side away from zero. With p or d spin, much of r²SCAN's and PBEsol's difference from HSE06 in a is this error in the core's treatment, so b and the atoms' spins compare the functionals more fairly. The field gradients weren't tested in that way. Quadrupole couplings of B, Zn, Ga, Ge and In may be somewhat off. Searching 61 defects again, with three times the random moves, found a lower state at 7 of their 183 stable charges (4%).", "definitions": "Couplings are for H = S·A·I, with the state's whole spin S, and include the sign of the isotope's magnetic moment. The isotropic part a is the contact term. The axial part b is half of the dipolar principal value of largest size, so an axial tensor has a + 2b along its axis and a − b across it. At g = 2, 28.0 MHz splits a line by 1 mT. Vzz is the electric field gradient's principal value of largest size, and η is |Vxx − Vyy|/|Vzz|. In the methods other than HSE06, b and Vzz are from the principal values whose axes lie nearest to HSE06's. An atom's spin is the net spin, in electrons, of all the space that is nearer to it than to any other atom, so a vacancy's is shared among its neighbours. The parts by angular momentum are those within its PAW sphere, which misses much of a diffuse orbital and can take in some of a neighbour's. Places are in Å from the defect's middle. They and the axes are in the Cartesian frame of the primitive cell below. A small v is a vacancy.", "notes": ["The search met a lower state, at this charge or another, in which the host had rearranged further or another defect had formed. That state wasn't taken as a start.", "No a is given in r²SCAN for Ta. In the other methods it may be well off too, through the PAW file. ", "A small a of Zr is rough, and wasn't used in finding the point group. The couplings were calculated with VASP's fine grid doubled. "], "structure_in_HSE06": {"in_words": "One Ga lies on a 7-fold site of Hf, with 6 O at 1.97 to 2.05 Å. One Ta lies on a 7-fold site of Hf, with 7 O at 1.92 to 2.27 Å. Those two atoms are 3.65 Å apart.", "atoms_as_element_x_y_z_spin": ["Ga 1.41 1.15 0.12 -0.01", "Ta -1.41 -1.15 -0.12 0.00", "O -2.29 -2.73 -0.78 0.00", "O -0.59 -0.03 -1.46 0.01", "O 1.74 2.18 1.76 0.01", "O -0.09 0.18 1.02 0.00", "O 0.36 2.61 -0.80 0.81", "O -2.69 -0.19 1.12 0.00", "O 2.16 -0.11 -1.29 0.00", "O 2.86 2.26 -0.79 0.10", "O 2.52 -0.17 1.22 0.00", "O -0.91 -2.12 1.63 0.00", "O 0.27 -2.18 -0.76 0.00", "O -3.06 -0.17 -1.32 0.00"]}, "spin_on_all_atoms_by_element": {"HSE06": {"Ga": -0.01, "Hf": -0.01, "O": 1.03, "Ta": 0.0, "Zr": -0.01}, "DD-PBE0": {"Ga": -0.01, "Hf": -0.01, "O": 1.03, "Ta": 0.0, "Zr": -0.01}, "r²SCAN": {"Ga": -0.01, "Hf": -0.01, "O": 1.03, "Ta": 0.0, "Zr": -0.02}, "PBEsol": {"Ga": -0.01, "Hf": -0.01, "O": 1.03, "Ta": 0.0, "Zr": -0.01}}, "isotopes": {"⁶⁹Ga": {"I": "3/2", "γ/2π_MHz/T": 10.248, "Q_barn": 0.171, "natural_abundance_percent": 60.108, "tests_on_radicals": {"with s-like spin": {"all_electron_a_in_HSE06_MHz": 1783, "VASP's_error_percent": {"HSE06": -1, "r²SCAN": -3, "PBEsol": 0}}, "with pure p spin": {"all_electron_a_in_HSE06_MHz": -310, "VASP's_error_percent": {"HSE06": 22, "r²SCAN": 31, "PBEsol": 5}}, "VASP's_error_in_b_in_HSE06_percent": -2}}, "¹⁸¹Ta": {"I": "7/2", "γ/2π_MHz/T": 5.163, "Q_barn": 3.17, "natural_abundance_percent": 99.988, "tests_on_radicals": {"with pure d spin": {"all_electron_a_in_HSE06_MHz": -978, "VASP's_error_percent": {"HSE06": 28, "r²SCAN": 41, "PBEsol": 19}}}}, "¹⁷O": {"I": "5/2", "γ/2π_MHz/T": -5.774, "Q_barn": -0.0256, "natural_abundance_percent": 0.038, "tests_on_radicals": {"with s-like spin": {"all_electron_a_in_HSE06_MHz": -275, "VASP's_error_percent": {"HSE06": 3, "r²SCAN": 15, "PBEsol": 6}}, "with pure p spin": {"all_electron_a_in_HSE06_MHz": -58.8, "VASP's_error_percent": {"HSE06": 5, "r²SCAN": 69, "PBEsol": 19}}, "VASP's_error_in_b_in_HSE06_percent": 2}}, "¹⁷⁷Hf": {"I": "7/2", "γ/2π_MHz/T": 1.728, "Q_barn": 3.37, "natural_abundance_percent": 18.6, "tests_on_radicals": {"with pure d spin": "none", "with s-like spin": {"all_electron_a_in_HSE06_MHz": 511, "VASP's_error_percent": {"HSE06": 10, "r²SCAN": 10, "PBEsol": 12}}, "VASP's_error_in_b_in_HSE06_percent": -7}}, "⁹¹Zr": {"I": "5/2", "γ/2π_MHz/T": -3.975, "Q_barn": -0.176, "natural_abundance_percent": 11.22, "tests_on_radicals": {"with pure d spin": {"all_electron_a_in_HSE06_MHz": 241, "VASP's_error_percent": {"HSE06": 16, "r²SCAN": 58}}, "with s-like spin": {"all_electron_a_in_HSE06_MHz": -255, "VASP's_error_percent": {"HSE06": -12, "r²SCAN": -9, "PBEsol": -10}}, "VASP's_error_in_b_in_HSE06_percent": 0}}}, "about_the_shells": "No symmetry was imposed on the runs. The approximate point group has those of the crystal's operations that keep the nearby atoms within 0.07 Å (0.2 Å in a flexible network, if its bonds match), and the main spins and their couplings within 15%, in HSE06 or on a mesh if one was run. Spins and tensors are averaged over it, since the supercell and its k-point often have less symmetry than the defect. Where they split like nuclei by more than that, the group found is too low. A shell is the nuclei of one element that lie about as far from the defect's middle and whose principal values match within about 5% of the largest, by symmetry or by chance. Its values are their mean, and its place, neighbours and axis are those of one of them. Only the defect's own atoms, those with the most spin and the most strongly coupled are given, and none that lies nearly as close to the defect's image in the next cell. The values are for one frozen structure, whose spin can be gathered on fewer atoms than ESR finds. A real centre that hops or tunnels between like distortions shows their average, and one on another of the host's sites may differ.", "approximate_point_group": "C1", "shells": [{"nucleus": "⁶⁹Ga", "count": 1, "role": "the defect's own", "place_Å": "1.41 1.15 0.12", "from_the_nearest_atom_with_the_most_spin_Å": 2.02, "neighbours": "6 O at 1.97 to 2.05 Å", "spin_on_each_atom": {"HSE06": -0.009, "DD-PBE0": -0.009, "r²SCAN": -0.009, "PBEsol": -0.007}, "spin_in_its_sphere_in_HSE06": {"s": -0.005, "p": -0.007}, "isotropic_a_MHz": {"HSE06": -82.8, "DD-PBE0": -82.3, "r²SCAN": -83.8, "PBEsol": -75.7}, "axial_b_MHz": {"HSE06": 0.87, "DD-PBE0": 0.84, "r²SCAN": 0.87, "PBEsol": 0.61}, "principal_values_in_HSE06_MHz": [-84.4, -83.0, -81.1], "axis_of_b_in_HSE06": "-0.37 0.74 0.57", "quadrupole_coupling_eQVzz/h_MHz": {"HSE06": 13.2, "DD-PBE0": 12.9, "r²SCAN": 12.1, "PBEsol": 11.3}, "η_in_HSE06": 0.55}, {"nucleus": "¹⁸¹Ta", "count": 1, "role": "the defect's own", "place_Å": "-1.41 -1.15 -0.12", "from_the_nearest_atom_with_the_most_spin_Å": 4.22, "neighbours": "7 O at 1.92 to 2.27 Å", "spin_on_each_atom": {"HSE06": 0.0, "DD-PBE0": 0.0, "r²SCAN": 0.0, "PBEsol": 0.0}, "isotropic_a_MHz": {"HSE06": 0.13, "DD-PBE0": 0.21, "PBEsol": 0.1}, "axial_b_MHz": {"HSE06": 0.39, "DD-PBE0": 0.41, "r²SCAN": 0.47, "PBEsol": 0.52}, "principal_values_in_HSE06_MHz": [0.92, -0.36, -0.16], "axis_of_b_in_HSE06": "-0.20 -0.33 0.92"}, {"nucleus": "¹⁷O", "count": 1, "role": "the one with the most spin in HSE06", "place_Å": "0.36 2.61 -0.80", "neighbours": "1 Ga at 2.02 Å, 1 Zr at 2.35 Å and 1 Hf at 2.37 Å", "spin_on_each_atom": {"HSE06": 0.813, "DD-PBE0": 0.785, "r²SCAN": 0.718, "PBEsol": 0.576}, "spin_in_its_sphere_in_HSE06": {"s": 0.012, "p": 0.661}, "isotropic_a_MHz": {"HSE06": -49.2, "DD-PBE0": -44.3, "r²SCAN": -89.4, "PBEsol": -24.8}, "core's_part_of_a_in_HSE06_MHz": 105, "axial_b_MHz": {"HSE06": -122, "DD-PBE0": -118, "r²SCAN": -109, "PBEsol": -85.7}, "principal_values_in_HSE06_MHz": [-293, 73.5, 72.3], "axis_of_b_in_HSE06": "0.86 0.44 0.27", "quadrupole_coupling_eQVzz/h_MHz": {"HSE06": -13.0, "DD-PBE0": -12.5, "r²SCAN": -11.1, "PBEsol": -7.96}, "η_in_HSE06": 0.34}, {"nucleus": "¹⁷O", "count": 1, "place_Å": "2.86 2.26 -0.79", "from_the_nearest_atom_with_the_most_spin_Å": 2.53, "neighbours": "1 Hf at 2.03 Å, 1 Ga at 2.04 Å and 1 Zr at 2.16 Å", "spin_on_each_atom": {"HSE06": 0.096, "DD-PBE0": 0.109, "r²SCAN": 0.135, "PBEsol": 0.168}, "spin_in_its_sphere_in_HSE06": {"s": 0.003, "p": 0.085}, "isotropic_a_MHz": {"HSE06": -17.7, "DD-PBE0": -17.3, "r²SCAN": -24.5, "PBEsol": -13.6}, "core's_part_of_a_in_HSE06_MHz": 13.9, "axial_b_MHz": {"HSE06": -16.6, "DD-PBE0": -18.6, "r²SCAN": -22.4, "PBEsol": -26.2}, "principal_values_in_HSE06_MHz": [-50.8, -1.24, -0.9], "axis_of_b_in_HSE06": "0.95 -0.31 0.07", "quadrupole_coupling_eQVzz/h_MHz": {"HSE06": -2.13, "DD-PBE0": -2.13, "r²SCAN": -2.11, "PBEsol": -2.17}, "η_in_HSE06": 0.29}, {"nucleus": "¹⁷O", "count": 1, "place_Å": "-2.22 2.21 -0.82", "from_the_nearest_atom_with_the_most_spin_Å": 2.61, "neighbours": "2 Hf at 2.03 to 2.23 Å and 1 Zr at 2.15 Å", "spin_on_each_atom": {"HSE06": 0.076, "DD-PBE0": 0.084, "r²SCAN": 0.099, "PBEsol": 0.12}, "spin_in_its_sphere_in_HSE06": {"s": 0.002, "p": 0.069}, "isotropic_a_MHz": {"HSE06": -15.0, "DD-PBE0": -14.2, "r²SCAN": -19.5, "PBEsol": -10.1}, "core's_part_of_a_in_HSE06_MHz": 11.3, "axial_b_MHz": {"HSE06": -13.5, "DD-PBE0": -14.5, "r²SCAN": -16.8, "PBEsol": -18.9}, "principal_values_in_HSE06_MHz": [-41.9, -1.65, -1.35], "axis_of_b_in_HSE06": "0.99 -0.10 0.04", "quadrupole_coupling_eQVzz/h_MHz": {"HSE06": 1.89, "DD-PBE0": 1.87, "r²SCAN": 1.8, "PBEsol": 1.77}, "η_in_HSE06": 0.69}, {"nucleus": "¹⁷⁷Hf", "count": 1, "place_Å": "-1.47 3.91 -0.03", "from_the_nearest_atom_with_the_most_spin_Å": 2.37, "neighbours": "7 O at 2.03 to 2.37 Å", "spin_on_each_atom": {"HSE06": -0.009, "DD-PBE0": -0.009, "r²SCAN": -0.009, "PBEsol": -0.007}, "spin_in_its_sphere_in_HSE06": {"d": -0.008}, "isotropic_a_MHz": {"HSE06": -11.9, "DD-PBE0": -11.6, "r²SCAN": -12.0, "PBEsol": -10.1}, "axial_b_MHz": {"HSE06": 0.36, "DD-PBE0": 0.35, "r²SCAN": 0.35, "PBEsol": 0.36}, "principal_values_in_HSE06_MHz": [-12.6, -11.9, -11.2]}, {"nucleus": "¹⁷O", "count": 1, "place_Å": "-0.86 2.88 -3.35", "from_the_nearest_atom_with_the_most_spin_Å": 2.83, "neighbours": "2 Zr at 2.04 to 2.15 Å and 1 Hf at 2.14 Å", "spin_on_each_atom": {"HSE06": 0.014, "DD-PBE0": 0.014, "r²SCAN": 0.016, "PBEsol": 0.017}, "spin_in_its_sphere_in_HSE06": {"s": 0.001, "p": 0.013}, "isotropic_a_MHz": {"HSE06": -3.35, "DD-PBE0": -3.15, "r²SCAN": -3.67, "PBEsol": -2.42}, "core's_part_of_a_in_HSE06_MHz": 2.15, "axial_b_MHz": {"HSE06": -2.86, "DD-PBE0": -2.92, "r²SCAN": -3.05, "PBEsol": -2.93}, "principal_values_in_HSE06_MHz": [-9.06, -0.54, -0.45], "axis_of_b_in_HSE06": "0.43 -0.03 0.90", "quadrupole_coupling_eQVzz/h_MHz": {"HSE06": 2.14, "DD-PBE0": 2.09, "r²SCAN": 1.97, "PBEsol": 1.81}, "η_in_HSE06": 0.65}, {"nucleus": "⁹¹Zr", "count": 1, "place_Å": "0.92 3.89 -2.69", "from_the_nearest_atom_with_the_most_spin_Å": 2.35, "neighbours": "7 O at 2.01 to 2.35 Å", "spin_on_each_atom": {"HSE06": -0.008, "DD-PBE0": -0.008, "r²SCAN": -0.008, "PBEsol": -0.006}, "spin_in_its_sphere_in_HSE06": {"s": -0.001, "d": -0.006}, "isotropic_a_MHz": {"HSE06": 5.17, "DD-PBE0": 5.01, "r²SCAN": 4.26, "PBEsol": 3.42}, "axial_b_MHz": {"HSE06": -0.39, "DD-PBE0": -0.43, "r²SCAN": -0.46, "PBEsol": -0.61}, "principal_values_in_HSE06_MHz": [5.81, 5.3, 4.4], "axis_of_b_in_HSE06": "-0.18 -0.58 0.79", "quadrupole_coupling_eQVzz/h_MHz": {"HSE06": -46.7, "DD-PBE0": -46.1, "r²SCAN": -43.8, "PBEsol": -41.1}, "η_in_HSE06": 0.46}], "agreement_between_methods": {"about": "Each is against HSE06. The overlap is 1 − Σ|s − s′|/Σ(|s| + |s′|) over all atoms, and is 1 where their spins are the same. The counts and the mean are over the shells above that have a principal value of 5 MHz or more in HSE06, and the mean is of the changes' sizes, in the principal value whose axis lies nearest to that of HSE06's largest. DD-PBE0 has nearly HSE06's share of exact exchange in this host, so their agreement is little test.", "DD-PBE0": {"overlap_of_the_atoms'_spins": 0.97, "shells_with_the_same_sign_of_a": "7 of 7", "same_strongest_shell": true, "mean_change_in_the_largest_principal_value_percent": 3}, "r²SCAN": {"overlap_of_the_atoms'_spins": 0.91, "shells_with_the_same_sign_of_a": "7 of 7", "same_strongest_shell": true, "mean_change_in_the_largest_principal_value_percent": 13}, "PBEsol": {"overlap_of_the_atoms'_spins": 0.78, "shells_with_the_same_sign_of_a": "7 of 7", "same_strongest_shell": true, "mean_change_in_the_largest_principal_value_percent": 20}}, "host_crystal": {"space_group": "Pc", "primitive_cell_Å": ["0.0000 5.0511 0.0000", "-0.0077 0.0000 5.0781", "5.2654 0.0000 -0.0080"], "supercell_matrix": [[-2, 1, -1], [1, -2, -1], [-1, -2, 1]], "nearest_image_Å": 12.5}, "run_times": ["a rough start in PBEsol or PBEsol+U, an HSE06 relaxation, and the couplings in HSE06 and then in the three other methods, in VASP (144 atoms): 10,969 s on 16 vCPUs (AMD EPYC)."]}